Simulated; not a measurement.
{"formula": "Y2Zr8O19", "space_group": "P-4m2", "property": "dielectric response", "method": {"name": "r²SCAN perturbation theory, at 0 K", "program": "dft"}, "notes": ["The indices and the reflectance, at normal incidence, hold well below the gap and above the vibrations, and the polarisability is by Clausius and Mossotti's relation. A single permittivity is a mean over directions, and the single index and the reflectance follow from the mean electronic permittivity. The principal indices are listed lowest first, and the birefringence is their spread.", "Tensors have x along a and y in the plane of a and b, and a Born tensor is that of the atom at its site's listed position, with a row for each direction of the field. An element's sites are numbered in the structure's order.", "The listed frequencies are harmonic, at Γ and transverse, with each degenerate set given once, and a negative one is imaginary. Stability away from Γ wasn't calculated.", "The remaining notes are on the crystal's structure and ground state.", "The gap in r²SCAN is typically 20 to 30% too narrow, by our tests."], "structure": {"cell": {"a": 3.623, "c": 26.03}, "sites": [["Y", "2g", 0, 0.5, 0.4415], ["Zr", "2g", 0, 0.5, 0.0488], ["Zr", "2g", 0, 0.5, 0.2454], ["Zr", "2g", 0, 0.5, 0.6555], ["Zr", "2g", 0, 0.5, 0.8532], ["O", "1a", 0, 0, 0], ["O", "1b", 0.5, 0.5, 0], ["O", "1c", 0.5, 0.5, 0.5], ["O", "2e", 0, 0, 0.1017], ["O", "2e", 0, 0, 0.2028], ["O", "2e", 0, 0, 0.3031], ["O", "2e", 0, 0, 0.4022], ["O", "2f", 0.5, 0.5, 0.0942], ["O", "2f", 0.5, 0.5, 0.1898], ["O", "2f", 0.5, 0.5, 0.287], ["O", "2f", 0.5, 0.5, 0.3855]], "relaxed_in": "r²SCAN", "starting_structure": "a calculated one from the Alexandria database"}, "values": {"static_permittivity": null, "electronic_permittivity": 4.94, "ionic_permittivity": null, "refractive_index": 2.22, "principal_refractive_indices": [2.169, 2.25, 2.25], "birefringence": 0.081, "reflectance_below_the_gap": 0.144, "electronic_polarisability_Å3_per_formula_unit": 46.3, "static_permittivity_tensor": null, "electronic_permittivity_tensor": [[5.06, 0, 0], [0, 5.06, 0], [0, 0, 4.7]], "born_charges_e": [{"site": "Y", "mean": 3.86, "tensor": [[3.65, 0, 0], [0, 3.8, 0], [0, 0, 4.14]]}, {"site": "Zr1", "mean": 5.48, "tensor": [[6.13, 0, 0], [0, 5.28, 0], [0, 0, 5.03]]}, {"site": "Zr2", "mean": 5.45, "tensor": [[5.87, 0, 0], [0, 5.55, 0], [0, 0, 4.92]]}, {"site": "Zr3", "mean": 5.47, "tensor": [[5.78, 0, 0], [0, 5.73, 0], [0, 0, 4.91]]}, {"site": "Zr4", "mean": 5.46, "tensor": [[6.01, 0, 0], [0, 5.4, 0], [0, 0, 4.97]]}, {"site": "O1", "mean": -2.7, "tensor": [[-2.8, 0, 0], [0, -2.8, 0], [0, 0, -2.5]]}, {"site": "O2", "mean": -2.76, "tensor": [[-2.89, 0, 0], [0, -2.89, 0], [0, 0, -2.5]]}, {"site": "O3", "mean": -2.62, "tensor": [[-2.19, 0, 0], [0, -2.19, 0], [0, 0, -3.47]]}, {"site": "O4", "mean": -2.7, "tensor": [[-3.1, 0, 0], [0, -2.52, 0], [0, 0, -2.49]]}, {"site": "O5", "mean": -2.71, "tensor": [[-2.33, 0, 0], [0, -3.34, 0], [0, 0, -2.47]]}, {"site": "O6", "mean": -2.72, "tensor": [[-3.46, 0, 0], [0, -2.23, 0], [0, 0, -2.46]]}, {"site": "O7", "mean": -2.6, "tensor": [[-2.27, 0, 0], [0, -3.23, 0], [0, 0, -2.31]]}, {"site": "O8", "mean": -2.76, "tensor": [[-3.19, 0, 0], [0, -2.58, 0], [0, 0, -2.49]]}, {"site": "O9", "mean": -2.75, "tensor": [[-2.36, 0, 0], [0, -3.39, 0], [0, 0, -2.48]]}, {"site": "O10", "mean": -2.74, "tensor": [[-3.5, 0, 0], [0, -2.25, 0], [0, 0, -2.47]]}, {"site": "O11", "mean": -2.71, "tensor": [[-2.07, 0, 0], [0, -3.5, 0], [0, 0, -2.56]]}], "infrared_active_frequencies_cm-1": [-54, 34, 37, 59, 73, 89, 113, 121, 121, 129, 130, 137, 155, 173, 193, 200, 231, 271, 272, 297, 310, 313, 330, 351, 380, 442, 446, 479, 484, 495, 515, 524, 554, 555, 576, 589, 608, 618, 647, 656, 666, 671, 695], "permittivity_that_each_adds": null, "other_optical_frequencies_cm-1": [93, 166, 245, 262, 299, 337, 396, 499, 567, 643, 651, 660, 676], "highest_polar_longitudinal_frequency_cm-1": 704}, "measured": ["Measured on Zr0.8Y0.2O1.9 (alloy, Fm-3m): refractive index 1.93 (film, visible range, approximate, packing density about 0.90, transmittance and reflectance fit)."], "ground_state": {"method": "r²SCAN", "program": "dft", "energy_above_hull_meV_per_atom": 103, "magnetic_order": "none"}, "notes_on_the_results": {"notes": ["The static permittivity is too unsure to count as a result. A vibration at Γ is imaginary, at 54i cm⁻¹, so in r²SCAN the crystal would distort, unless zero-point motion or heat holds it. The ions' response holds only at a minimum. Moving the atoms along the vibration at 54i cm⁻¹ would lower the space group to Pmm2. From the electrons and the real vibrations alone, the static permittivity would be 49.2 in the plane of a and b and 20.2 along c, with a mean of 39.5.", "The lowest optical vibration's kinetic energy is 85% O and 11% Zr, and the highest one's 99% O.", "By site, the lowest vibration's kinetic energy is 24% O8, 16% O2 and 12% O4."], "on_the_method": {"known_error": "In our tests against measurements, in r²SCAN, electronic permittivities under 5, in transition metals' compounds, were typically 10% off (4 crystals)."}}, "run_times": {"this_property": ["r²SCAN DFPT Γ-point phonons, permittivity and Born charges with their ground state (29 atoms, 64 k-points, further k-points of its own for the field's response): 3.7 min on 16 vCPUs (AMD EPYC)."]}}